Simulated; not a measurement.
{"formula": "Zr3Al2N", "space_group": "P4_132", "property": "relaxed structure and formation energy", "method": {"name": "r²SCAN", "program": "dft", "known_error": "On alloys and other crystals with few anions or none in our tests, it missed measured formation enthalpies by 0.05 eV per atom and volumes by 1.5% on average. Its competing phases and elements may have used one too. Put on one zero, their energies agreed within 0.13 meV per atom in nine of ten, but about one magnetic run in fifty ended in another state."}, "notes": ["A learned potential took the relaxation's first steps, and DFT finished it. No distortion of lower symmetry was looked for, except any that an order of spins or orbitals brings, so the crystal may be unstable against one.", "The hull is built from a list of measured and predicted phases of these elements, in the same method. Most of those were relaxed by a learned potential and then loosely by DFT, which in a few left the potential's cell as it was.", "In our tests the cohesive energies of 22 transition metals missed by 0.4 eV per atom on average, and a compound carries its elements' errors in proportion.", "The states at the Fermi level are averaged over about 0.1 eV.", "The formation energy is relative to ω-Zr (lower in r²SCAN than its usual form), fcc Al and N₂ molecules.", "Our list of phases has no other structure of this formula, so none was compared."], "caution": "Some of these results are doubtful; see the notes after them.", "structure": {"cell": {"a": 7.384}, "sites": [["Zr", "12d", 0.125, 0.2076, 0.4576], ["Al", "8c", 0.0732, 0.0732, 0.0732], ["N", "4a", 0.375, 0.375, 0.375]], "relaxed_in": "r²SCAN", "before_relaxation": {"source": "a calculated one from the Alexandria database", "space_group": "P4_132", "cell": {"a": 7.414}, "sites": [["Zr", "12d", 0.125, 0.2072, 0.4572], ["Al", "8c", 0.0723, 0.0723, 0.0723], ["N", "4a", 0.375, 0.375, 0.375]]}}, "values": {"formation_energy_eV_per_atom": -0.973, "energy_above_hull_meV_per_atom": 55, "cohesive_energy_eV_per_atom": 5.81, "band_gap_eV": 0.0, "states_at_fermi_level_per_eV_per_atom": 0.45, "unenhanced_sommerfeld_coefficient_mJ_per_K2_per_mol_of_atoms": 1.07, "density_g_per_cm3": 5.64, "volume_Å3_per_atom": 16.78, "magnetic_order": "ferromagnetic", "kind_of_order_is_decided_in_this_method": false, "net_moment_μB_per_formula_unit": 0.55, "dimensions_of_bonding": 3, "is_polar": false, "nearest_neighbours_Å": {"Zr–N": 2.3, "Al–Al": 2.72}, "neighbours": {"Zr": "2 N at 2.30 Å (158° apart), 6 Zr (2 at 3.03 and 4 at 3.13 Å) and 6 Al (2 at 3.03, 2 at 3.08 and 2 at 3.16 Å)", "Al": "3 Al at 2.72 Å and 9 Zr (3 at 3.03, 3 at 3.08 and 3 at 3.16 Å) [icosahedron]", "N": "6 Zr at 2.30 Å"}, "lowest_mixture_of_other_formulas": [{"formula": "Zr3AlN", "space_group": "Cmcm", "share_of_atoms": 0.556, "formation_energy_eV_per_atom": -1.095, "structure_is_from": "the Materials Project"}, {"formula": "ZrAl2", "space_group": "P6_3/mmc", "share_of_atoms": 0.333, "formation_energy_eV_per_atom": -0.607, "structure_is_from": "the Materials Project"}, {"formula": "ZrN", "space_group": "P6_3/mmc", "share_of_atoms": 0.111, "formation_energy_eV_per_atom": -1.953, "structure_is_from": "our own calculations"}], "energy_above_that_mixture_meV_per_atom": 55}, "notes_on_the_results": {"notes": ["The ZrN in the mixture lies 16 meV per atom below a measured form, which is in space group Fm-3m (COD 1538058).", "The magnetic order is undecided, since a rougher run with opposed spins, which are slight within the atomic spheres, ended near or below parallel spins and wasn't followed up. DFT often gives a metal weak moments that the real one lacks, so this one's may not be real."]}, "run_times": {"relaxation_and_ground_state": ["The learned potential PET-MAD, first guess at the structure, which DFT may not use (24 atoms): 10 s on 4 vCPUs (AMD EPYC).", "r²SCAN single point, 8 runs (24 atoms): from 14 s (3×3×3 k-mesh, spin-polarised) to 75 s (5×5×5 k-mesh, spin-polarised, light settings) on 4 vCPUs, summing to 4.6 min.", "r²SCAN single point, 6 runs: from 7 s (24 atoms, 256 k-points) to 95 s (24 atoms, 5×5×5 k-mesh, spin-polarised, light settings) on 16 vCPUs, summing to 4.1 min.", "r²SCAN relaxation, 2 runs (24 atoms, 5×5×5 k-mesh): 16 s (3 steps) and 41 s (spin-polarised, 5 steps) on 16 vCPUs.", "r²SCAN single point with band energies (24 atoms, 256 k-points, bands at 51 k-points, spin-polarised): 81 s on 16 vCPUs (Intel Xeon).", "Together these used 2.0 vCPU-hours."]}}